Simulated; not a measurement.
{"title": "Condensation, on hydroxylated α-Al₂O₃(0001), with 15.3 bridging OH per nm²: first MgCp₂ binds at O–H and loses Cp as CpH; then H₂O replaces the grafted group's Cp with OH, releasing CpH; and in this step the grafted group loses OH as H₂O to another O–H", "sort": "condensation", "process": "Steps of this sort occur in a film's cross-linking during atomic layer deposition. These molecules and this surface are one of many combinations that were calculated for comparison, and need not be a working process.", "equation": "O–H* + O–Mg(OH)* → (O)₂Mg* + H₂O", "notation": "A star marks what is bound to the surface. The atoms before a grafted atom count the surface's hydrogens that its ligands have taken, and it may be bonded to more. Cp is cyclopentadienyl.", "surface": "hydroxylated α-Al₂O₃(0001), with 15.3 bridging OH per nm², carrying the product of O–H* + MgCp₂ → O–Mg(C₅H₅)* + CpH, and then of O–Mg(C₅H₅)* + H₂O → O–Mg(OH)* + CpH. Its Mg atom is bonded to one O and two OH of the face's own", "molecules": ["MgCp₂, bis(cyclopentadienyl)magnesium", "H₂O, water"], "series": [{"series": "on several surfaces: first MgCp₂ binds at X–H and loses Cp as CpH; then H₂O replaces the grafted group's Cp with OH, releasing CpH; and in this step the grafted group loses OH as H₂O to another X–H", "what_changes": "the surface", "here": "hydroxylated α-Al₂O₃(0001), with 15.3 bridging OH per nm²"}], "method": {"slab": "The slab was cut from the bulk crystal, with 4 Al–O₃–Al layers, of which the lowest is held. Each outer Al was replaced by three H. Its back is bare and relaxed. The cell has r²SCAN+rVV10's own lattice constants. For this record DFT relaxed all but the 35 held atoms of the slab's 156 (Al₄₉MgH₂₁O₈₅), in a periodic cell of 12.58 by 12.58 Å at 120° (1.37 nm²) that is 22.5 Å high. Any DFT that went into making the slab beforehand, as for its lattice constants, was done in our DFT code, another plane-wave PAW code.", "dft": "Plane-wave PAW DFT in VASP 6.6.1, with a cutoff of 500 eV, the Γ point alone, Gaussian smearing of 0.01 eV and a dipole correction. Each gas is one molecule in a box, at the same cutoff. The PAW datasets are VASP's Al, H_GW, Mg and O_GW_new, whose projectors are applied in real space on slabs. Structures were converged on r²SCAN+rVV10's own forces, to 0.03 eV/Å unless a doubt says otherwise, by our optimiser, in which a learned potential only chooses the next point. Each energy is then a single point from a fresh start, with its total moment held at a whole number. Where a closed shell on a slab had orbitals that polarise easily, or a narrow gap, a start with opposed moments was tried too, and a triplet if that won, if the gap was narrow or, in r²SCAN+rVV10, if one atom had filled and empty levels close together. A molecule with a small gap was tried at other total moments. Other methods began from r²SCAN+rVV10's moments, and on a slab kept an open shell's total. The lowest state is given, and that search can miss a lower one. The values in HSE06-D3(BJ), rev-vdW-DF2 and RPBE are such single points on r²SCAN+rVV10's structures, and not those methods' own minima or saddles. RPBE has no dispersion term, so can put a state that dispersion binds, as it does a large adsorbed molecule, far too high. Short launches in RPBE start each run, seed its spins, and print the charges of r²SCAN+rVV10's orbitals, which they then hold still. Their energies and forces, of which VASP can warn, aren't used.", "search": "Paths were searched with the potential PET-MAD (PET-MAD-S 1.6, learned from r²SCAN without spin), with D3(BJ) added. From 9 choices of reacting atoms it relaxed 194 poses with the bonds half made, tried to climb from 15 of them to saddles, and drove the bonds from 20 other starts, and found 22 paths, repeats included. The choices were of these sorts: at an OH bonded to two Al and one Mg, with that group's own hydrogen; at an OH bonded to two Al, with that group's own hydrogen; at an OH bonded to two Al and one Mg, with the proton of a neighbour, an OH bonded to two Al; at an OH bonded to two Al, with the proton of a neighbour, an OH bonded to two Al; at an OH bonded to two Al and one Mg, with the proton of a neighbour, an OH bonded to two Al and one Mg. A second learned potential made 132 further searches for saddles. 4 of the lowest paths were then tried in DFT. The record gives one that runs downhill from the gas if there is one, and otherwise the lowest, preferring those without side reactions. Each saddle has a negative curvature in DFT, and was followed down on both sides. A lower path, or another reaction altogether, may exist.", "zero_point_terms": "They are harmonic, from the vibrations of 10 atoms at and around the reacting bonds, with all the others held. Each is for r²SCAN+rVV10's own states, and needn't suit a method whose value is between others. DFT's are from central differences of 0.03 Å, which soften the turning of an X–H, so that a free H₂'s or HF's reads up to about 200i cm⁻¹. "}, "known_errors": ["This sort of step hasn't been checked against measurements. Where 17 of our saddles' energies from the gas were set against experiments, mostly for small molecules on silicon and metals, r²SCAN+rVV10 was off by 0.38 eV on average (70% of their mean size), and too low in 16. On the same structures the error was 0.30 eV (55%) in rev-vdW-DF2, 0.28 eV (51%) in RPBE. These checks, and any counts of repeated searches, are from calculations in our DFT code, another code. On our DFT code's structures for 81 cases, VASP's barriers and energies differed from that code's by a mean 0.016 eV in r²SCAN+rVV10 (1.4% of their mean size), by 0.009 eV or less in HSE06-D3(BJ) and RPBE (under 1%), and by 0.031 eV in rev-vdW-DF2 (3%). In the 38 quickest of 64 cases that were repeated whole, r²SCAN+rVV10's values differed by a median 0.013 eV (1%). But three of those searches ended with another path or site, and had values up to fourfold, or 1.5 eV, apart.", "In 97 random steps of this kind, searched with one potential, a second search with twice the tries found a path more than 0.1 eV lower, or one with no barrier, in 16, where barriers averaged 0.9 eV. Three slower ones hadn't ended, and neither search can find a mechanism that wasn't among its routes.", "In our DFT code, a finer k-mesh moved barriers and reaction energies by under 0.01 eV on average (under 1%), and by 0.17 eV at most.", "Energies are electronic ones, extrapolated to no smearing, with no zero-point, thermal or entropy terms and no spin–orbit coupling. They hold for this slab and coverage, and the slab's size wasn't varied for this case."], "reacting_bonds": {"site_and_mechanism": "at an OH bonded to two Al and one Mg, with the proton of a neighbour, an OH bonded to two Al and one Mg", "bonds_to_form": ["H144–O155"], "bonds_to_break": ["O124–H144"], "bonds_free_to_break_or_stay": ["Mg154–O155"]}, "outcome": "One saddle was found on the path. The path's largest rise is from the surface before the step to the products apart.", "values": [{"quantity": "barrier", "definition": "The energy of the saddle less that of the surface before the step.", "eV": {"r²SCAN+rVV10": 0.29, "HSE06-D3(BJ)": 0.3, "rev-vdW-DF2": 0.29, "RPBE": 0.37}, "agreement": "The slab's 3 methods with dispersion span 0.01 eV, or 3% of r²SCAN+rVV10's value.", "zero_point_term_to_add_eV": {"r²SCAN+rVV10": -0.08}}, {"quantity": "reverse barrier", "definition": "The energy of the saddle less that of the path's end.", "eV": {"r²SCAN+rVV10": 0.01, "HSE06-D3(BJ)": 0.02, "rev-vdW-DF2": 0.02, "RPBE": 0.03}, "agreement": "The slab's 3 methods with dispersion span 0.01 eV.", "zero_point_term_to_add_eV": {"r²SCAN+rVV10": -0.07}}, {"quantity": "largest rise", "definition": "Each method's own largest rise from one state to a later one, between the reactants and the products, among the states that it calculated. In r²SCAN+rVV10 it's from the surface before the step to the products apart.", "eV": {"r²SCAN+rVV10": 1.4, "HSE06-D3(BJ)": 1.3, "rev-vdW-DF2": 1.31, "RPBE": 1.06}, "agreement": "The slab's 3 methods with dispersion span 0.10 eV, or 7% of r²SCAN+rVV10's value.", "zero_point_term_to_add_eV": {"r²SCAN+rVV10": -0.08}}, {"quantity": "reaction energy", "definition": "The energy of the products apart less that of the surface before the step. It's negative where the step releases energy. The surface after was relaxed from this path's end, and may not be in its lowest form.", "eV": {"r²SCAN+rVV10": 1.4, "HSE06-D3(BJ)": 1.3, "rev-vdW-DF2": 1.31, "RPBE": 1.06}, "agreement": "The slab's 3 methods with dispersion agree on the sign, and span 0.10 eV, or 7% of r²SCAN+rVV10's value. RPBE, without dispersion, has the same sign as r²SCAN+rVV10.", "zero_point_term_to_add_eV": {"r²SCAN+rVV10": -0.08}}, {"quantity": "reaction energy before anything leaves", "definition": "The energy of the path's end less that of the surface before the step.", "eV": {"r²SCAN+rVV10": 0.29, "HSE06-D3(BJ)": 0.28, "rev-vdW-DF2": 0.27, "RPBE": 0.33}, "agreement": "The slab's 3 methods with dispersion agree on the sign, and span 0.02 eV, or 7% of r²SCAN+rVV10's value. RPBE, without dispersion, has the same sign as r²SCAN+rVV10.", "zero_point_term_to_add_eV": {"r²SCAN+rVV10": -0.02}}, {"quantity": "desorption energy of what leaves", "definition": "The energy of the products apart less that of the path's end. It includes the surface's relaxation afterwards, and no barrier to it was searched for.", "eV": {"r²SCAN+rVV10": 1.11, "HSE06-D3(BJ)": 1.02, "rev-vdW-DF2": 1.04, "RPBE": 0.72}, "agreement": "The slab's 3 methods with dispersion agree on the sign, and span 0.09 eV, or 8% of r²SCAN+rVV10's value. RPBE, without dispersion, has the same sign as r²SCAN+rVV10.", "zero_point_term_to_add_eV": {"r²SCAN+rVV10": -0.06}}], "rate_constants": {"about": "log₁₀ of rates in s⁻¹ over one saddle at one site, by harmonic transition-state theory. Each takes its method's energies, and r²SCAN+rVV10's quantum vibrations of the atoms that the zero-point terms cover, with those under 50 cm⁻¹ raised to that. The spread is that of the methods with dispersion. It isn't the whole error, since tunnelling, other paths, anharmonic motion and the other atoms' entropy are left out. None is given where a barrier is too low for the theory, or from a molecule that the method binds by under 3kT. They haven't been checked against measurements, and aren't rates of growth or etching.", "tables": [{"of": "From the surface before the step over the saddle. The products lie above this saddle, so the whole step can be far slower.", "rates": [{"celsius": 100, "log10_per_second": {"r²SCAN+rVV10": 9.8, "HSE06-D3(BJ)": 9.8, "rev-vdW-DF2": 9.9, "RPBE": 8.8}, "spread_in_decades": 0.1}, {"celsius": 200, "log10_per_second": {"r²SCAN+rVV10": 10.4, "HSE06-D3(BJ)": 10.4, "rev-vdW-DF2": 10.5, "RPBE": 9.6}, "spread_in_decades": 0.1}, {"celsius": 300, "log10_per_second": {"r²SCAN+rVV10": 10.8, "HSE06-D3(BJ)": 10.8, "rev-vdW-DF2": 10.9, "RPBE": 10.2}, "spread_in_decades": 0.1}, {"celsius": 400, "log10_per_second": {"r²SCAN+rVV10": 11.1, "HSE06-D3(BJ)": 11.1, "rev-vdW-DF2": 11.1, "RPBE": 10.5}, "spread_in_decades": 0.0}]}]}, "notes": ["A separate search over sites and conformers found no product of this equation alone that lies more than 0.05 eV below this path's.", "HSE06-D3(BJ)'s exact exchange is on VASP's coarser grid (PRECFOCK = Fast). "], "states": {"about": "All of these are r²SCAN+rVV10's, unless a key names another method. An atom's number is its place in the cell, and a bonded neighbour is any atom within about 1.3 times the sum of the covalent radii, which at a saddle can be a mere contact. Energies count from the surface before the step, with any arriving gas far away. An imaginary wavenumber is from DFT's curvature along a direction that the optimiser's model gave, so its size is roughly a lower limit. Stiff vibrations are the harmonic ones above 1300 cm⁻¹, of the atoms around the reacting bonds alone. A slab's gap and edges are those of the whole thin slab at its k-points, surface states and underside included, so they aren't the material's own. Where a molecule has no bound empty level, its LUMO is a state of its box. The dipole is the whole cell's, and is positive where its positive end is on top. Bader's charges are from VASP's smooth valence density, in basins that critic2 found, and in tests lay up to 0.23 e from those of our DFT code (about 6% of Si's, and 10% of H's). ", "in_order": [{"state": "the surface before the step", "is": "a minimum", "energy_eV": 0.0, "lengths_Å": {"H144–O155": 2.03, "O124–H144": 0.98, "Mg154–O155": 1.86}, "stiff_vibrations_per_cm": [3581, 3646, 3935], "bonded_neighbours_Å": {"O124": "H144 0.98, Al110 1.85, Al103 1.95, Mg154 2.02", "H144": "O124 0.98", "Mg154": "O128 1.86, O155 1.86, O116 1.98, O124 2.02", "O155": "H156 0.95, Mg154 1.86"}, "bader_charges_e": {"O124": -1.51, "H144": 0.67, "Mg154": 1.67, "O155": -1.46}, "gap_eV": {"r²SCAN+rVV10": 4.64, "HSE06-D3(BJ)": 5.39}, "band_edges_from_the_vacuum_eV": {"r²SCAN+rVV10": {"highest_filled": -5.52, "lowest_empty": -0.88}, "HSE06-D3(BJ)": {"highest_filled": -6.35, "lowest_empty": -0.95}}, "dipole_e_Å": 0.44}, {"state": "the path's start", "is": "a minimum", "energy_eV": 0.0, "lengths_Å": {"H144–O155": 2.02, "O124–H144": 0.98, "Mg154–O155": 1.86}}, {"state": "the saddle", "is": "a saddle", "energy_eV": 0.29, "lengths_Å": {"H144–O155": 1.14, "O124–H144": 1.33, "Mg154–O155": 2.02}, "angles_deg": {"O124–H144–O155": 146, "Mg154–O155–H144": 70}, "imaginary_wavenumber_per_cm": 377, "stiff_vibrations_per_cm": [1373, 1877, 3626, 3855], "bonded_neighbours_Å": {"O124": "Al110 1.79, Al103 1.87, Mg154 1.93", "H144": "O155 1.14, Mg154 1.94", "Mg154": "O128 1.84, O116 1.93, O124 1.93, O155 2.02, H144 1.94", "O155": "H156 0.96, H144 1.14, Mg154 2.02"}, "bader_charges_e": {"O124": -1.56, "H144": 0.63, "Mg154": 1.67, "O155": -1.35}, "gap_eV": {"r²SCAN+rVV10": 4.64, "HSE06-D3(BJ)": 5.39}, "dipole_e_Å": 0.79}, {"state": "the path's end", "is": "a minimum", "energy_eV": 0.29, "lengths_Å": {"H144–O155": 1.05, "O124–H144": 1.53, "Mg154–O155": 2.06}, "stiff_vibrations_per_cm": [1553, 2444, 3622, 3842], "bonded_neighbours_Å": {"O124": "Al110 1.78, Al103 1.86, Mg154 1.91", "H144": "O155 1.05, Mg154 2.00", "Mg154": "O128 1.84, O124 1.91, O116 1.92, O155 2.06, H144 2.00", "O155": "H156 0.96, H144 1.05, Mg154 2.06"}, "bader_charges_e": {"O124": -1.58, "H144": 0.66, "Mg154": 1.67, "O155": -1.35}, "gap_eV": {"r²SCAN+rVV10": 4.55, "HSE06-D3(BJ)": 5.23}, "dipole_e_Å": 0.91}, {"state": "the surface after the step", "is": "a minimum", "stiff_vibrations_per_cm": [3643], "bonded_neighbours_Å": {"O124": "Al110 1.77, Al103 1.84, Mg154 1.82", "Mg154": "O124 1.82, O128 1.83, O116 1.89"}, "bader_charges_e": {"O124": -1.63, "Mg154": 1.66}, "gap_eV": {"r²SCAN+rVV10": 4.61, "HSE06-D3(BJ)": 5.33}, "band_edges_from_the_vacuum_eV": {"r²SCAN+rVV10": {"highest_filled": -5.29, "lowest_empty": -0.69}, "HSE06-D3(BJ)": {"highest_filled": -6.1, "lowest_empty": -0.77}}, "dipole_e_Å": 0.81}, {"state": "the leaving gas", "is": "a molecule of H₂O", "lengths_Å": {"H144–O155": 0.96}, "stiff_vibrations_per_cm": [1628, 3778, 3882], "bonded_neighbours_Å": {"H144": "O155 0.96", "O155": "H144 0.96, H156 0.96"}, "bader_charges_e": {"H144": 0.62, "O155": -1.24}, "homo_lumo_gap_eV": {"r²SCAN+rVV10": 7.19, "HSE06-D3(BJ)": 7.95}}]}, "structures": {"about": "Positions in Å of the reacting groups and the atoms that hold them, with the vacuum along +z. The slab is periodic in its plane, so two bonded atoms may be printed a cell apart. The minima and saddles are r²SCAN+rVV10's.", "the path's start": "Al103 5.39 8.33 11.39; Al110 2.64 7.81 11.71; O116 6.14 5.15 12.71; O124 4.19 7.41 12.62; O128 3.12 4.61 12.60; H144 4.19 7.81 13.52; Mg154 4.39 5.62 13.51; O155 4.00 6.54 15.08; H156 3.99 6.42 16.03", "the saddle": "Al103 5.36 8.32 11.44; Al110 2.68 7.81 11.73; O116 6.19 5.14 12.72; O124 4.19 7.45 12.62; O128 3.10 4.60 12.63; H144 4.20 7.49 13.95; Mg154 4.43 5.66 13.32; O155 4.17 6.88 14.91; H156 4.80 7.20 15.55", "the path's end": "Al103 5.35 8.31 11.45; Al110 2.69 7.81 11.74; O116 6.19 5.14 12.72; O124 4.19 7.46 12.63; O128 3.09 4.60 12.63; H144 4.20 7.47 14.16; Mg154 4.43 5.68 13.28; O155 4.20 6.82 14.98; H156 4.85 7.12 15.62"}, "run_times": ["search for the lowest product with the learned potential PET-MAD and D3(BJ), 3 runs (156 to 175 atoms): 345 to 835 s each on 16 vCPUs (AMD EPYC, Intel Xeon).", "first guesses at the step's saddles with the learned potential PET-MAD and D3(BJ), 3 runs (156 to 175 atoms): 526 to 926 s each on 16 vCPUs (AMD EPYC, Intel Xeon).", "relaxations with a learned potential, and not DFT, 3 runs (153 to 164 atoms): 16 to 50 s each on one shared H100.", "checks of the proposed structures with the learned potential PET-MAD and D3(BJ), 4 runs (156 to 175 atoms): 44 to 135 s each on 8 vCPUs (AMD EPYC, Intel Xeon).", "r²SCAN+rVV10 relaxation in VASP, with the learned potential PET-MAD choosing the steps (154 atoms): 700 s on 16 vCPUs (AMD EPYC).", "r²SCAN+rVV10 single point in VASP, after a rough start in RPBE, 18 runs (153 to 164 atoms): 261 to 1,258 s each on 32 vCPUs (AMD EPYC, Intel Xeon).", "r²SCAN+rVV10 relaxation of a molecule in VASP, with the learned potential PET-MAD choosing the steps, 4 runs (3 to 21 atoms): 92 to 1,974 s each on 8 vCPUs (AMD EPYC, Intel Xeon).", "r²SCAN+rVV10 single point of a molecule in VASP, after a rough start in RPBE, 3 runs (3 to 21 atoms): 86 to 213 s each on 8 vCPUs (AMD EPYC, Intel Xeon).", "r²SCAN+rVV10 relaxation in VASP, with the learned potential PET-MAD choosing the steps, 14 runs (153 to 164 atoms): 386 to 1,920 s each on 32 vCPUs (AMD EPYC, Intel Xeon).", "search for the step's paths with the learned potential PET-MAD and D3(BJ) (156 atoms): 5,684 s on 16 vCPUs (AMD EPYC).", "searches for saddles and their ends with a learned potential, and not DFT, 3 runs (156 atoms): 10 to 172 s each on one shared H100.", "turning groups about their bonds, with no energies: 2 s on 4 vCPUs (Intel Xeon).", "r²SCAN+rVV10 search for saddles and their ends in VASP, with the learned potential PET-MAD choosing the steps (156 atoms): 4,012 s on 32 vCPUs (AMD EPYC).", "rev-vdW-DF2 single point of a molecule in VASP, after a rough start in RPBE (3 atoms): 30 s on 8 vCPUs (Intel Xeon).", "RPBE single point of a molecule in VASP, after a rough start in RPBE (3 atoms): 20 s on 8 vCPUs (AMD EPYC).", "HSE06-D3(BJ) single point of a molecule in VASP, after a rough start in RPBE (3 atoms): 27 s on 8 vCPUs (Intel Xeon).", "rev-vdW-DF2 single point in VASP, after a rough start in RPBE, 4 runs (153 to 156 atoms): 281 to 352 s each on 16 vCPUs (AMD EPYC, Intel Xeon).", "RPBE single point in VASP, after a rough start in RPBE, 4 runs (153 to 156 atoms): 190 to 316 s each on 16 vCPUs (AMD EPYC, Intel Xeon).", "HSE06-D3(BJ) single point in VASP, after a rough start in RPBE, 4 runs (153 to 156 atoms): 521 to 792 s each on 32 vCPUs (AMD EPYC, Intel Xeon).", "r²SCAN+rVV10 force constants by finite differences in VASP, 4 runs (153 to 156 atoms): 4,565 to 8,150 s each on 32 vCPUs (AMD EPYC, Intel Xeon).", "r²SCAN+rVV10 force constants by finite differences in VASP (3 atoms): 385 s on 8 vCPUs (Intel Xeon)."]}